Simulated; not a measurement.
{"formula": "RhF3", "space_group": "R-3c", "property": "point defect", "of": {"defect": "O on F's site"}, "method": {"name": "DD-RSH-CAM supercell at one k-point, with the atoms held where r²SCAN left them after a search in PBEsol, and corrected for its size", "program": "VASP 6.6.1, with our DFT code for the band gap and the permittivities, and pydefect 0.10.1 for the correction", "known_error": "Four deep acceptors' levels were 0.4 to 1.2 eV deeper than measured."}, "notes": ["Charges from +1 to −1 were calculated, in a supercell of 64 atoms whose images lie 9.8 Å apart. There, at one mean-value k-point, away from Γ, VASP relaxed eight defect structures with PBEsol, and then, with r²SCAN, the best at each charge that the defect held. A relaxation stops, often at its first step in the second functional, once it is predicted to gain under 4 meV more in the first or 8 meV in the second, and that gain is counted. One that runs out of steps may have up to 50 meV left. The size correction (after Kumagai and Oba) uses a static permittivity of 6.4 to 7.3 by axis.", "VASP then ran DD-RSH-CAM on three of the defect's structures and on the perfect cell, with the atoms held. Those are the states that were stable in r²SCAN or might become so, and the hybrid hasn't tested any other charge. The valence-band top is the perfect cell's highest level, moved by r²SCAN's step from its k-point to the true top, and the gap of 5.0 eV is DD-RSH-CAM's by our DFT code. DD-RSH-CAM's share of exact exchange falls from 100% at short range to 18% at long range, which is the inverse of the crystal's electronic permittivity, and is half way between at 0.4 Å. Where a band edge is made of d levels whose shell isn't full, DD-RSH-CAM's gap can be far too wide: by 1 to 3 eV in the monoxides from MnO to NiO (Liu et al., 2020, J. Phys.: Condens. Matter 32, 015502). In our tests it is 0.7 eV too wide in TiO₂, whose shell is empty, and in LiCoO₂, whose cobalt has no moment, it is 6.5 eV where HSE06 gives 4.2.", "Only the nearest neighbours are listed, so longer bonds may be left out.", "The remaining notes are on the crystal's structure and ground state.", "In our tests on compounds of Rh, Ir, Pd, Pt or Au with oxygen or a halogen, the gap in r²SCAN was typically 30 to 50% narrower than HSE06's, which may itself be too wide."], "caution": "Some of these results are doubtful; see the notes after them.", "values": {"host_band_gap_eV": 5.02, "stable_charges": [0, -1], "transition_levels": [{"charges": "0/-1", "above_valence_band_eV": 4.12, "below_conduction_band_eV": 0.89}]}, "structure": {"cell": {"a": 4.884, "c": 13.603}, "sites": [["Rh", "6b", 0, 0, 0], ["F", "18e", 0.3344, 0, 0.25]], "relaxed_in": "r²SCAN", "starting_structure": "a measured one from the Crystallography Open Database"}, "ground_state": {"method": "r²SCAN", "program": "our DFT code", "energy_above_hull_meV_per_atom": 0, "magnetic_order": "none"}, "notes_on_the_results": {"notes": ["As the Fermi level rises through the gap, the defect's charge goes from 0 to −1. (0/−1) lies 4.12 eV above the valence-band top and 0.89 eV below the conduction-band bottom. No positive state was found to be stable in the gap (though the crossing (+1/0) lies only 0.16 eV inside the valence band).", "Counting from the valence-band top, the study from r²SCAN's energies, in HSE06's gap of 3.1 eV, has (+1/0) at 0.82 eV; (0/−1) at 2.59 eV. That puts (+1/0) 2.32 eV and (0/−1) 0.56 eV below HSE06's conduction-band bottom.", "At a charge of −1, it has 2 Rh at 1.89 Å, where F had 2 Rh at 1.98 Å. At a charge of 0, with one unpaired electron and 82% of the atoms' spin on one O, it has 2 Rh at 1.86 Å, where F had 2 Rh at 1.98 Å.", "At a charge of 0, DD-RSH-CAM leaves a force of 1.7 eV/Å, net of any in the perfect cell, on an atom, so that state might gain up to some tenths of an eV by relaxing.", "Not every starting structure settled in the search for a distortion that traps a hole at a charge of −1, so a lower state at a charge of 0 may have been missed."]}, "run_times": {"this_property": ["Our DFT code, r²SCAN DFPT permittivity and Born charges with their ground state (8 atoms, 196 k-points, further k-points of its own for the field's response): 9 s on 16 vCPUs (AMD EPYC).", "Our DFT code, RPA@r²SCAN dielectric matrix at one q-point with its ground state (8 atoms, 9 k-points, 841 empty bands, 150 eV screening cutoff): 13 s on 4 vCPUs (AMD EPYC).", "Our DFT code, DD-RSH-CAM single point (8 atoms, 196 k-points): 32 s on 16 vCPUs (AMD EPYC).", "Our DFT code, DD-RSH-CAM's screened stand-in single point with band energies (8 atoms, 196 k-points, bands at 3 k-points): 44 s on 16 vCPUs (AMD EPYC).", "Our DFT code, r²SCAN single point (8 atoms, 100 k-points): 7 s on 4 vCPUs (AMD EPYC).", "Our DFT code, HSE06 single point with band energies (8 atoms, 196 k-points, bands at 3 k-points): 42 s on 16 vCPUs (AMD EPYC).", "Our DFT code, r²SCAN single point with band energies (8 atoms, 6×6×6 k-mesh, bands at 4 k-points): 7 s on 4 vCPUs (AMD EPYC).", "Our DFT code, r²SCAN DFPT Γ-point phonons, permittivity and Born charges with their ground state (8 atoms, 196 k-points, further k-points of its own for the field's response): 19 s on 16 vCPUs (AMD EPYC).", "pydefect, finite-size charge corrections, 10 runs: 2 to 3 s each on 4 vCPUs, summing to 21 s.", "Its runs, timed or not, include those on the perfect crystal, and the semilocal search for the defect's structures."]}}